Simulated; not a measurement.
{"material": "amorphous SiO₂/largely crystalline HfO₂ with an oxide layer of 50% Ca and 50% Mg", "family": "dipole layers between amorphous silica and largely crystalline hafnia", "design": {"dopant": "Mg", "codopant": "Ca", "share": 50}, "added_cations_1e14_per_cm2": {"Ca": 3.63, "Mg": 3.63}, "method": "Learned potentials made this structure. NEP89 quenched the two films, and PET-MAD relaxed them, and then, with every mass set to 25 u, melted the middle of the stack at 5000 K, held it at 3200 K for 4.5 ps, cooled it to 1400 K in 9 ps and then to 100 K, and relaxed it. r²SCAN at 500 eV (PAW, Γ point, dipole correction) then relaxed it for up to 12 steps, towards 0.12 eV/Å. Atoms tagged 0 stayed where the potentials put them, and those tagged 2 moved as one body. The undoped stacks' and crystalline oxides' values were calculated beforehand in the DFT code, with the same PAW files. A threshold shift is the vacuum step of a blank, which is the same stack with a layer of HfO₂, less this stack's.", "check_against_measurements": "This method missed its check: for six elements, differences between mean shifts were 0.32 V off, where 0.25 was allowed and predicting no change gives 0.44. That supports a large change's direction, and not its size. The other quantities are unchecked. No measured shift was compared for Ca.", "limits": "There is no silicon channel, gate metal or fixed charge, and the layer was put at the interface by hand. The potentials have no explicit long-range electrostatics. PET-MAD's energies favour large dipoles more than r²SCAN's do, so it probably exaggerates differences between layers. The slab's free faces can set its gap. The melt's height is fixed by an assumed volume for each oxide, which the added thickness mostly repeats.", "note": "This is one small glass. Its step scatters from glass to glass by 0.6 to 1.2 V, depending on the layer, so only the mean of many is a prediction. A state's shares are as the DFT code divides it among the atoms, and another division would give other shares.", "zero_of_the_shifts": "The blank only adds HfO₂ to HfO₂, which should shift nothing, yet its vacuum step lies 0.26 ± 0.05 V from that of the stack with no layer, for an unknown cause. So the zero of these shifts is unsure by about that much, and those from the blank were mostly more negative than the measured ones.", "threshold_shift_of_all_cells_V": {"mean": -0.598, "standard_error": 0.076, "cells": 128, "mean_from_the_stack_with_no_layer": -0.333}, "r2SCAN": {"vacuum_step_hafnia_less_silica_eV": -0.171, "slab_gap_eV": 4.107, "highest_filled_state_shares": {"O": 0.94, "Si": 0.0, "Hf": 0.04, "Ca": 0.01, "Mg": 0.01}, "lowest_empty_state_shares": {"O": 0.69, "Si": 0.24, "Hf": 0.03, "Ca": 0.03, "Mg": 0.01}, "threshold_shift_V": -0.836, "largest_force_left_eV_per_angstrom": 0.088, "dopants": {"Ca": {"effective_coordination_number": 4.87, "oxygen_bond_angstrom": 2.324, "share_of_its_oxygens_on_Si": 0.3, "share_of_its_oxygens_on_Hf": 0.75}, "Mg": {"effective_coordination_number": 4.55, "oxygen_bond_angstrom": 2.003, "share_of_its_oxygens_on_Si": 0.06, "share_of_its_oxygens_on_Hf": 0.94}}, "Si_O_Si_bridges": 46, "oxygens_on_one_Si": 4, "O_O_bonds": 0}, "structure_from_the_learned_potentials": {"cell_angstrom": [10.5, 10.5, 28.0], "elements": "O Si O Si O O O O O O Si O Si O O O O Si O Si O O O Si O O Si O O O O Si Si Si O O Si O Si O O O O O O O Si Si Si O Si O Si Si O Si O O O O Si O Si Si O O O O O O Si O O Hf O O Hf Hf Hf Hf O Hf O O Hf O Hf Hf Hf Hf O Hf O O O Hf O O Hf Hf O O O O O O O O O O O Hf Hf O O O O O Hf O Hf Hf O Hf Hf O O O Hf O O O O O O O Hf O O O O O O O Ca Ca O O O Mg Mg O Ca Ca Mg O O O O Mg", "tags": "0111001110100100101001000110011000001110001100011101000001111011111110112112122221121222211112211221122221221212112122212112111222211211111212111111111111111111", "positions_angstrom": [[3.092, 1.121, 7.442], [0.118, 8.671, 11.312], [5.334, 5.976, 9.646], [5.661, 9.083, 10.59], [2.183, 6.984, 5.651], [3.866, 6.94, 7.692], [1.753, 2.163, 9.512], [10.156, 8.182, 9.83], [5.854, 2.732, 11.651], [9.058, 6.115, 8.36], [2.683, 9.732, 10.568], [5.565, 9.463, 7.284], [1.804, 0.98, 8.408], [0.073, 5.712, 10.42], [3.583, 2.873, 5.628], [0.832, 9.074, 6.29], [9.458, 1.543, 10.054], [8.568, 6.41, 6.85], [1.918, 10.074, 9.206], [7.041, 9.083, 7.846], [3.903, 4.361, 7.925], [10.204, 7.482, 12.358], [1.005, 6.893, 7.963], [4.42, 4.039, 6.411], [9.868, 6.897, 5.96], [5.872, 7.784, 11.544], [5.727, 1.543, 10.552], [9.535, 0.22, 5.282], [8.294, 2.97, 7.911], [0.061, 2.081, 12.549], [4.087, 9.043, 10.177], [8.001, 0.454, 5.814], [0.483, 0.132, 6.016], [3.167, 1.306, 5.837], [6.786, 10.088, 5.076], [8.024, 4.979, 6.227], [2.891, 5.062, 11.432], [6.783, 5.341, 11.902], [7.176, 3.717, 11.953], [7.524, 7.674, 7.092], [7.779, 2.079, 5.636], [0.487, 0.898, 7.463], [6.802, 8.961, 9.442], [9.964, 4.958, 13.079], [7.997, 10.326, 7.343], [5.934, 3.531, 6.618], [3.774, 6.914, 6.047], [8.246, 2.439, 9.453], [2.846, 2.087, 10.697], [1.776, 8.72, 11.451], [7.532, 3.424, 6.559], [4.31, 5.563, 11.994], [3.947, 5.738, 8.798], [5.308, 9.598, 5.687], [4.627, 8.132, 5.336], [0.841, 7.464, 6.439], [4.285, 0.281, 5.27], [6.839, 1.59, 9.421], [4.262, 1.843, 9.941], [10.132, 10.114, 11.747], [9.51, 1.166, 11.7], [4.343, 5.45, 5.583], [10.355, 6.702, 9.138], [5.606, 6.205, 11.239], [8.075, 3.613, 10.596], [1.797, 5.823, 12.338], [2.745, 3.437, 11.585], [2.775, 5.572, 9.898], [8.048, 1.166, 12.279], [1.712, 0.873, 5.205], [0.164, 5.933, 12.046], [7.334, 3.515, 13.518], [3.847, 3.136, 20.917], [2.79, 6.514, 14.954], [9.733, 3.607, 15.551], [9.047, 8.382, 22.872], [1.345, 8.485, 17.152], [10.344, 3.131, 22.5], [2.433, 8.384, 21.399], [5.096, 3.132, 22.501], [6.568, 10.132, 21.109], [3.696, 2.01, 15.656], [4.105, 0.59, 14.375], [9.096, 6.631, 20.914], [9.397, 10.136, 18.659], [9.047, 1.384, 22.871], [10.344, 6.631, 22.499], [10.345, 10.13, 22.5], [7.681, 1.382, 21.396], [3.583, 3.118, 18.761], [10.267, 1.617, 18.4], [6.705, 1.099, 17.512], [1.86, 8.285, 15.046], [9.096, 10.13, 20.914], [3.798, 8.384, 22.875], [6.7, 5.256, 17.601], [1.633, 1.79, 14.997], [3.798, 4.888, 22.876], [2.432, 4.885, 21.4], [3.852, 6.468, 18.721], [7.994, 10.049, 17.278], [0.988, 4.882, 22.922], [3.798, 1.385, 22.874], [9.048, 4.883, 22.872], [1.319, 6.634, 21.111], [0.13, 8.422, 18.912], [9.098, 3.132, 20.913], [6.241, 8.381, 22.92], [2.374, 2.885, 17.204], [6.569, 3.131, 21.111], [5.593, 6.997, 18.024], [5.095, 10.131, 22.501], [0.516, 3.316, 14.142], [8.086, 8.39, 19.342], [6.24, 1.381, 22.922], [4.602, 6.487, 14.508], [1.318, 3.132, 21.112], [1.319, 10.134, 21.112], [7.682, 4.882, 21.396], [4.708, 1.786, 17.615], [2.431, 1.383, 21.4], [9.427, 6.755, 18.741], [7.848, 1.321, 19.293], [7.681, 8.382, 21.396], [3.755, 10.229, 18.676], [2.562, 4.888, 19.26], [5.582, 9.915, 18.118], [3.847, 10.133, 20.916], [5.095, 6.631, 22.5], [6.568, 6.631, 21.109], [3.847, 6.634, 20.916], [7.767, 5.001, 19.312], [4.503, 3.448, 14.773], [0.99, 8.382, 22.924], [0.118, 10.0, 16.929], [2.716, 1.344, 19.364], [9.061, 3.146, 18.838], [8.073, 6.795, 17.254], [0.14, 6.825, 16.89], [0.99, 1.381, 22.924], [2.838, 6.578, 16.973], [6.24, 4.88, 22.922], [2.669, 10.271, 17.036], [7.546, 3.169, 17.488], [6.201, 1.152, 13.572], [1.238, 4.811, 17.169], [2.7, 0.628, 11.497], [4.888, 4.596, 18.266], [10.174, 4.794, 18.666], [6.888, 8.45, 17.811], [7.79, 3.166, 15.433], [2.89, 8.363, 19.027], [2.126, 10.287, 13.92], [9.142, 5.987, 15.305], [1.136, 1.22, 17.022], [7.056, 5.029, 15.647], [5.753, 0.061, 11.296], [6.795, 1.488, 15.611], [1.677, 4.826, 14.864], [5.67, 4.89, 14.276]]}, "structure_after_r2SCAN": {"cell_angstrom": [10.5, 10.5, 28.0], "elements": "O Si O Si O O O O O O Si O Si O O O O Si O Si O O O Si O O Si O O O O Si Si Si O O Si O Si O O O O O O O Si Si Si O Si O Si Si O Si O O O O Si O Si Si O O O O O O Si O O Hf O O Hf Hf Hf Hf O Hf O O Hf O Hf Hf Hf Hf O Hf O O O Hf O O Hf Hf O O O O O O O O O O O Hf Hf O O O O O Hf O Hf Hf O Hf Hf O O O Hf O O O O O O O Hf O O O O O O O Ca Ca O O O Mg Mg O Ca Ca Mg O O O O Mg", "tags": "0111001110100100101001000110011000001110001100011101000001111011111110112112122221121222211112211221122221221212112122212112111222211211111212111111111111111111", "positions_angstrom": [[3.092, 1.121, 7.442], [0.099, 8.649, 11.308], [5.348, 5.986, 9.612], [5.664, 9.086, 10.599], [2.183, 6.984, 5.651], [3.866, 6.94, 7.692], [1.769, 2.168, 9.502], [10.145, 8.162, 9.822], [5.91, 2.782, 11.601], [9.058, 6.115, 8.36], [2.677, 9.732, 10.563], [5.565, 9.463, 7.284], [1.804, 0.98, 8.408], [0.112, 5.694, 10.414], [3.583, 2.873, 5.628], [0.832, 9.074, 6.29], [9.49, 1.481, 9.988], [8.568, 6.41, 6.85], [1.926, 10.07, 9.192], [7.041, 9.083, 7.846], [3.903, 4.361, 7.925], [10.215, 7.448, 12.347], [1.005, 6.893, 7.963], [4.42, 4.039, 6.411], [9.868, 6.897, 5.96], [5.882, 7.773, 11.53], [5.752, 1.56, 10.549], [9.535, 0.22, 5.282], [8.294, 2.97, 7.911], [0.112, 2.028, 12.46], [4.084, 9.037, 10.197], [8.001, 0.454, 5.814], [0.483, 0.132, 6.016], [3.167, 1.306, 5.837], [6.786, 10.088, 5.076], [8.024, 4.979, 6.227], [2.934, 5.058, 11.424], [6.885, 5.344, 11.788], [7.266, 3.719, 11.891], [7.524, 7.674, 7.092], [7.779, 2.079, 5.636], [0.487, 0.898, 7.463], [6.796, 8.964, 9.437], [10.112, 4.903, 13.074], [7.997, 10.326, 7.343], [5.934, 3.531, 6.618], [3.774, 6.914, 6.047], [8.274, 2.395, 9.432], [2.851, 2.086, 10.7], [1.757, 8.725, 11.436], [7.532, 3.424, 6.559], [4.378, 5.502, 11.942], [3.947, 5.738, 8.798], [5.308, 9.598, 5.687], [4.627, 8.132, 5.336], [0.841, 7.464, 6.439], [4.285, 0.281, 5.27], [6.846, 1.582, 9.396], [4.277, 1.869, 9.958], [10.061, 10.068, 11.733], [9.521, 1.142, 11.645], [4.343, 5.45, 5.583], [10.361, 6.685, 9.141], [5.659, 6.188, 11.208], [8.164, 3.593, 10.541], [1.875, 5.884, 12.315], [2.73, 3.437, 11.594], [2.781, 5.564, 9.891], [8.042, 1.222, 12.176], [1.712, 0.873, 5.205], [0.236, 5.92, 12.039], [7.464, 3.537, 13.451], [4.046, 2.967, 20.834], [2.954, 6.36, 14.884], [9.946, 3.52, 15.5], [9.246, 8.213, 22.789], [1.522, 8.318, 17.106], [10.543, 2.962, 22.417], [2.632, 8.214, 21.316], [5.295, 2.962, 22.419], [6.766, 9.962, 21.027], [3.823, 1.813, 15.599], [4.236, 0.36, 14.369], [9.295, 6.462, 20.831], [9.562, 9.968, 18.59], [9.246, 1.215, 22.789], [10.543, 6.462, 22.417], [10.544, 9.961, 22.418], [7.88, 1.212, 21.313], [3.771, 2.955, 18.678], [10.436, 1.455, 18.329], [6.917, 0.949, 17.389], [2.01, 8.113, 14.99], [9.295, 9.961, 20.832], [3.997, 8.215, 22.792], [6.876, 5.106, 17.561], [1.768, 1.642, 14.896], [3.996, 4.719, 22.793], [2.63, 4.716, 21.317], [4.024, 6.294, 18.646], [8.18, 9.871, 17.2], [1.187, 4.713, 22.839], [3.996, 1.216, 22.792], [9.246, 4.714, 22.79], [1.518, 6.464, 21.028], [0.315, 8.257, 18.844], [9.297, 2.963, 20.831], [6.44, 8.212, 22.837], [2.547, 2.718, 17.121], [6.768, 2.962, 21.028], [5.764, 6.845, 17.979], [5.294, 9.962, 22.418], [0.68, 3.203, 14.063], [8.272, 8.229, 19.261], [6.439, 1.212, 22.84], [4.768, 6.3, 14.45], [1.517, 2.963, 21.03], [1.518, 9.964, 21.029], [7.881, 4.712, 21.314], [4.911, 1.657, 17.478], [2.63, 1.214, 21.318], [9.609, 6.592, 18.674], [8.023, 1.152, 19.197], [7.88, 8.213, 21.314], [3.939, 10.055, 18.593], [2.742, 4.706, 19.169], [5.767, 9.789, 18.035], [4.046, 9.964, 20.834], [5.294, 6.462, 22.417], [6.767, 6.462, 21.027], [4.046, 6.465, 20.833], [7.959, 4.833, 19.237], [4.812, 3.107, 14.648], [1.188, 8.213, 22.841], [0.294, 9.827, 16.858], [2.929, 1.178, 19.274], [9.234, 2.985, 18.763], [8.246, 6.648, 17.198], [0.311, 6.664, 16.815], [1.188, 1.212, 22.841], [3.007, 6.398, 16.894], [6.439, 4.711, 22.839], [2.84, 10.127, 16.95], [7.721, 3.019, 17.413], [6.232, 1.213, 13.565], [1.396, 4.636, 17.077], [2.706, 0.624, 11.484], [5.062, 4.441, 18.18], [10.352, 4.626, 18.584], [7.049, 8.299, 17.75], [8.006, 3.06, 15.364], [3.07, 8.198, 18.921], [2.242, 10.092, 13.943], [9.252, 5.937, 15.257], [1.29, 1.055, 16.962], [7.225, 4.896, 15.615], [5.753, 0.073, 11.283], [7.151, 1.308, 15.499], [1.955, 4.614, 14.742], [5.832, 4.707, 14.287]]}, "run_times": ["melt and quench of 2 cells with the learned potential PET-MAD, 64 runs (160 atoms): 2,110 to 10,808 s each on 4 vCPUs (AMD EPYC, Intel Xeon).", "r²SCAN relaxation, 128 runs (160 atoms): 82 to 822 s each on 16 vCPUs (AMD EPYC, Intel Xeon).", "HSE06 single point, 4 runs (160 atoms): 378 to 899 s each on 16 vCPUs (AMD EPYC, Intel Xeon)."]}